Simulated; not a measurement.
{"formula": "ScHfP2", "space_group": "I4_1/amd", "property": "orbital make-up of the electronic states", "method": {"name": "r²SCAN, with Löwdin's projections of the states", "program": "our DFT code", "known_error": "In our tests on 61 crystals, our DFT code and VASP agreed within 0.05 eV on a centre and 1 point on a share nine times in ten, but another choice of orbitals often changes a share by 10 to 60% of itself, and typically moves a centre by 0.1 eV, or by 0.3 for an early metal's d and 0.7 for a metal's p."}, "notes": ["Our DFT code projects the states on free atoms' orbitals, made orthogonal by Löwdin's method, and our own script averages over energy, so counts and shares are approximate.", "A shell's centre is the mean energy of the middle 80% of its filled states, over all its element's atoms, and its marks are the means around their 10% and 90% points. Its count includes its share of the bonds, so a formally empty shell has one too.", "Energies are from the Fermi level, and states are counted down to −17 eV. A shell may have gaps between its marks, so its centre is a mean and needn't be a level. Weight in a distant band can pull a mark far out, and the centre too.", "Densities of states are of both spins, and are converged to about 5%, except beside narrow peaks and in dips. Those at the Fermi level are averaged over about 0.1 eV, so beside a steep edge they take in its tail.", "The rest of the states lies in shells that aren't named, such as most elements' outer s, or in no orbital, as between the atoms. Most metals' empty p shells aren't projected on, so their neighbours' counts and shares take in part of that weight.", "The d shell of Sc is wide enough to take in part of the neighbours' states, so its weight in the filled states and at the Fermi level can be too high.", "These states are calculated without spin–orbit coupling, which would split Hf 5d."], "structure": {"origin_choice": 2, "cell": {"a": 5.253, "c": 10.549}, "sites": [["Sc", "4a", 0, 0.75, 0.125], ["Hf", "4b", 0, 0.25, 0.375], ["P", "8e", 0, 0.25, 0.1256]], "relaxed_in": "r²SCAN", "starting_structure": "a calculated one from the Alexandria database"}, "values": {"filled_shells": {"Sc 3d": {"electrons_per_atom": 1.9, "centre_eV": -3.36, "lower_mark_eV": null, "upper_mark_eV": -0.8}, "Hf 5d": {"electrons_per_atom": 3.0, "centre_eV": null, "lower_mark_eV": null, "upper_mark_eV": -0.9}, "P 3p": {"electrons_per_atom": 3.9, "centre_eV": -3.88, "lower_mark_eV": -5.6, "upper_mark_eV": -2.3}}, "states_at_the_fermi_level_per_eV_per_atom": 0.34, "mean_states_per_eV_per_atom_in_ranges_from_the_fermi_level": {"−1.5 to 0 eV": 0.18, "−0.3 to 0 eV": 0.29, "0 to 0.3 eV": 0.34, "0 to 1.5 eV": 0.52}, "shares_at_the_fermi_level_percent": {"Hf 5d": 49, "Sc 3d": 29, "P 3p": 15, "the rest": 7}, "states_at_the_fermi_level_per_eV_per_atom_of_its_element": {"Sc 3d": 0.39, "Hf 5d": 0.67, "P 3p": 0.11}}, "ground_state": {"method": "r²SCAN", "program": "our DFT code", "energy_above_hull_meV_per_atom": 10, "magnetic_order": "none"}, "notes_on_the_results": {"notes": ["Part of Hf 5d lies far down, among the s bands, which pull its lower mark down to −9.6 eV, and can pull its centre too, which comes out at −4.05 eV, so neither is given as a value.", "Part of Sc 3d lies far down, among the s bands, which pull its lower mark down to −8.5 eV, so that isn't given as a value.", "Within 1.5 eV of the Fermi level the density of states, per eV and atom and averaged over about 0.1 eV, is highest (0.82) at the upper end of that range. Within 1.5 eV of the Fermi level it is lowest (0.10) at −1.35 eV."]}, "run_times": {"this_property": ["Our DFT code, r²SCAN single point with density of states (8 atoms, 8×8×8 k-mesh, 14×14×14 k-mesh for the density of states): 17 s on 16 vCPUs (AMD EPYC)."]}}